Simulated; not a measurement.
{"formula": "Ni12GaAs3", "space_group": "P4/mmm", "property": "electric field gradients and quadrupole couplings", "method": {"name": "r²SCAN", "program": "our DFT code", "known_error": "In our tests on 74 crystals, 83 quadrupole couplings of various elements lay typically 10% from the measured ones, and within 25% four times in five, though small ones can be far off."}, "notes": ["The gradients are for atoms at rest. Vzz is the tensor's principal value of largest size. A coupling is the size of eQVzz/h, for the isotope's tabulated quadrupole moment Q (Stone, IAEA, INDC(NDS)-0833, 2021). A site's number counts its element's sites in the structure's order."], "caution": "Some of these results are doubtful; see the notes after them.", "values": {"sites": {"Ni1": {"Vzz_1e21_V_per_m2": -3.87, "asymmetry": 0.0, "isotope": "61Ni", "quadrupole_coupling_size_MHz": 15.2, "highest_NQR_line_MHz": 7.59}, "Ni2": {"Vzz_1e21_V_per_m2": -6.02, "asymmetry": 0.0, "isotope": "61Ni", "quadrupole_coupling_size_MHz": 23.6, "highest_NQR_line_MHz": 11.8}, "Ni3": {"Vzz_1e21_V_per_m2": -6.26, "asymmetry": 0.0, "isotope": "61Ni", "quadrupole_coupling_size_MHz": 24.5, "highest_NQR_line_MHz": 12.3}, "Ni4": {"Vzz_1e21_V_per_m2": -5.16, "asymmetry": 0.14, "isotope": "61Ni", "quadrupole_coupling_size_MHz": 20.2, "highest_NQR_line_MHz": 10.1}, "Ni5": {"Vzz_1e21_V_per_m2": -6.17, "asymmetry": 0.04, "isotope": "61Ni", "quadrupole_coupling_size_MHz": 24.2, "highest_NQR_line_MHz": 12.1}, "Ga": {"Vzz_1e21_V_per_m2": 0.02}, "As1": {"Vzz_1e21_V_per_m2": 0.19, "asymmetry": 0.0, "Vzz_axis": "along c", "isotope": "75As", "quadrupole_coupling_size_MHz": 1.4, "highest_NQR_line_MHz": 0.698}, "As2": {"Vzz_1e21_V_per_m2": 0.72, "asymmetry": 0.0, "Vzz_axis": "along c", "isotope": "75As", "quadrupole_coupling_size_MHz": 5.45, "highest_NQR_line_MHz": 2.72}}}, "structure": {"cell": {"a": 3.546, "c": 14.179}, "sites": [["Ni", "1a", 0, 0, 0], ["Ni", "1b", 0, 0, 0.5], ["Ni", "2g", 0, 0, 0.2522], ["Ni", "4i", 0, 0.5, 0.126], ["Ni", "4i", 0, 0.5, 0.3753], ["Ga", "1c", 0.5, 0.5, 0], ["As", "1d", 0.5, 0.5, 0.5], ["As", "2h", 0.5, 0.5, 0.2458]], "relaxed_in": "r²SCAN", "starting_structure": "a calculated one from the Alexandria database"}, "ground_state": {"method": "r²SCAN", "program": "our DFT code", "energy_above_hull_meV_per_atom": 48, "magnetic_order": "none"}, "notes_on_the_results": {"notes": ["By Löwdin's projections, As1's p orbital along the axis of Vzz holds 1.24 electrons, and the two across it 1.24 each on average; As2's p orbital along the axis of Vzz holds 1.23 electrons, and the two across it 1.25 each on average. These counts move charge from anions to cations, so they compare only between sites with like neighbours, and to about 0.03 electron. In our tests an imbalance of under 0.2 electron followed the gradient poorly.", "The gradient at Ni1, Ni2, Ni3, Ni4 and Ni5 is less sure than the known error says. In our repeats of gradients over 0.3 × 10²¹ V/m² that passed our other checks, our DFT code's and VASP's sizes differed by over a quarter at 17 of 48 sites of Ni and 12 of 44 of Ir, against 4% of all others.", "At Ni1, Ni2, Ni3, Ni4, Ni5 and Ga, a coarser mesh of k-points may change the gradient by up to a quarter, or by 0.04 × 10²¹ V/m² where it is small.", "At Ga the asymmetry comes out as 0.00, and 69Ga's coupling and highest NQR line as 0.075 and 0.038 MHz. Only Vzz is given as a value, and it shows only that the gradient is near zero, since in a metal so small a one may be mostly the k-mesh's noise."]}, "run_times": {"this_property": ["Our DFT code, r²SCAN single point with electric field gradients (16 atoms, 972 k-points): 44 s on 16 vCPUs (Intel Xeon).", "Our DFT code, r²SCAN single point with electric field gradients (16 atoms, 484 k-points): 82 s on 4 vCPUs (Intel Xeon).", "Our DFT code, r²SCAN single point (16 atoms, 1,176 k-points): 27 s on 16 vCPUs (AMD EPYC).", "Together these used 24 vCPU-minutes."]}}